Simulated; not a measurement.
{"material": "amorphous B₀.₅Si₀.₅O₁.₀₇N₀.₄₆ on GaN", "family": "amorphous insulators on GaN and silicon carbide", "design": {"channel": "GaN", "host": "B", "guest": "Si", "share": 0.5, "nitrogen": 0.3}, "what": "band alignment of amorphous B₀.₅Si₀.₅O₁.₀₇N₀.₄₆ on GaN(0001)", "method": "The line-up is the mean of 10 stacks in r²SCAN, and the insulator's edges are the median of 6 vibrating cells in dielectric-dependent PBE0. All were quenched with the learned potential PET-MAD. The channel's edges are HSE06's, with spin–orbit coupling. The code is our DFT code, but for the channel's lattice and spin–orbit shift and the permittivity, which are VASP's. The interfaces are abrupt, with no interlayer. A stack has a gap if r²SCAN gives it over 0.3 eV at its one k-point. The others are averaged in, and the barriers are unsound if they are the majority. The optical permittivity is from r²SCAN in VASP.", "check_against_measurements": {"summary": "Barriers for holes were compared with 18 photoemission values from three groups, mostly of simple oxides on GaN. A change of insulator within one group's values was 0.63 eV off, against 1.03 eV for predicting no change, but among the metal oxides alone it was hardly better than predicting no change. Barriers for electrons failed the same check (1.6 eV off, no better than no change), and oxynitrides, the interface's own dipole and the other properties are unchecked.", "properties": {"barrier for holes": {"bar": "missed, with an error in a change of 0.63 eV, where 0.5 was allowed and predicting no change gives 1.03", "least_change_taken_as_resolved": "0.65 eV"}}, "failed": {"barrier for electrons": "an error in a change of 1.63 eV, against a bar of 0.50 and 1.60 for predicting no change"}}, "known_limit": "Against 12 measured cases on GaN and SiC, ten of this method's conduction edges were within about 0.8 eV, as often high as low. MgO's was about 3 eV too low, and that of an oxide of Al and Ti 1.5 eV too high. So a change in the barrier for electrons between insulators was no better than predicting none.", "caveats": ["By our own rule, a cell is partly crystallised if its cations' strongest Bragg peak is over half a perfect crystal's. Glassy ones have 0.15 to 0.4 of it, and some lie between.", "The hybrid's gaps of these glasses can miss those of real films by about 2 eV either way. Silica's is 9.9 eV against a measured 8.9 (Afanas'ev and Stesmans, 2000), and MgO's barriers on GaN are 2.3 eV for holes and 0.1 for electrons, against a measured 1.2 and 2.8 (Supardan and colleagues, 2019)."], "against_photoemission": "This very pair wasn't compared. In the check's SiO₂ on GaN, the barrier for holes is within 0.1 eV of the median of 2 series of measurements (whose values span 1.2 eV). Nitrogen moves the valence edge, and this design may miss by another amount.", "percent_of_stacks_with_a_gap": 30.0, "channel_gap_ev": 3.154, "values": {"electron_barrier_ev": null, "hole_barrier_ev": null, "insulator_gap_ev": 7.592, "density_g_cm3": 2.163, "optical_permittivity": 2.497}, "standard_errors_of_sampling": {"electron_barrier_ev": 0.152, "hole_barrier_ev": 0.146, "insulator_gap_ev": 0.078, "density_g_cm3": 0.046, "optical_permittivity": 0.041}, "partly_crystallised_but_counted_with_the_rest": {"stacks": "0 of 10", "cells_of_the_glass": "0 of 6"}, "definitions": "The barrier for holes is the channel's valence edge less the insulator's, and that for electrons is the insulator's conduction edge less the channel's. By our own rule, the glass's valence edge passes over one filled level for every 20 anions, which in oxides usually puts it 0.2 to 0.7 eV under the highest, and with nitrogen can put it further. Its conduction edge passes over up to as many empty levels that are spread over fewer than ten atoms.", "notes_on_the_results": {"why_null": "Most of this design's stacks have no gap, so charge can cross their interfaces and pin the line-up. The mean barriers are left null, as are those of each stack with no gap."}, "run_times": ["r²SCAN and HSE06 on the channel's crystal in our DFT code (4 atoms): 11 s on 16 vCPUs (Intel Xeon).", "melt, quench and vibrations of the glass with PET-MAD, 6 runs (126 atoms): 2,983 to 3,091 s each on 4 vCPUs (AMD EPYC).", "r²SCAN relaxation of the glass in our DFT code, 6 runs (126 atoms): 103 to 476 s each on 16 vCPUs (AMD EPYC).", "levels of the glass in our DFT code, once with HSE06 and twice with dielectric-dependent PBE0, 6 runs (126 atoms): 282 to 423 s each on 16 vCPUs (AMD EPYC, Intel Xeon).", "melt and quench of the insulator on the channel with PET-MAD, 10 runs (312 atoms): 1,019 to 1,693 s each on 16 vCPUs (AMD EPYC, Intel Xeon).", "r²SCAN relaxation of the stack in our DFT code, 10 runs (402 atoms): 353 to 1,371 s each on 16 vCPUs (AMD EPYC, Intel Xeon)."]}